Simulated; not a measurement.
{"formula": "Cs3AgCd2Br8", "space_group": "P-3m1", "property": "spin–orbit splittings at the band edges", "method": {"name": "r²SCAN with spin–orbit coupling", "program": "dft", "known_error": "In our tests on 11 semiconductors with no atom heavier than tellurium, r²SCAN's split-off energies were typically 5% under the measured ones (in Carrier and Wei, arXiv:cond-mat/0403409), while its gaps are usually too narrow, and its spin splittings have had only one test against measurement (Sakano et al., arXiv:1205.3005)."}, "notes": ["The bands, and so the gap, were made self-consistent with spin–orbit coupling, with no atom moved.", "The crystal has an inversion, which with time reversal keeps every level twofold, so no band's spins are split.", "The remaining notes are on the crystal's structure and ground state.", "r²SCAN+rVV10 puts Cu's and Ag's filled d levels too high, so such a compound's gap is typically 1 to 2 eV too narrow, and can close."], "structure": {"cell": {"a": 7.708, "c": 10.101}, "sites": [["Cs", "1a", 0, 0, 0], ["Cs", "2d", "1/3", "2/3", 0.3918], ["Ag", "1b", 0, 0, 0.5], ["Cd", "2d", "1/3", "2/3", 0.8023], ["Br", "2d", "1/3", "2/3", 0.0522], ["Br", "6i", 0.1596, 0.8404, 0.6827]], "relaxed_in": "r²SCAN+rVV10", "starting_structure": "a calculated one from the Alexandria database"}, "values": {"r²SCAN_gap_without_the_coupling_eV": 2.57, "r²SCAN_gap_with_the_coupling_eV": 2.47, "valence_top_at": "A", "conduction_bottom_at": "Γ", "valence_spin_splitting_meV": 0, "valence_spin_splitting_coefficient_α_eV_Å": 0, "conduction_spin_splitting_meV": 0, "conduction_spin_splitting_coefficient_α_eV_Å": 0}, "ground_state": {"method": "r²SCAN+rVV10", "program": "dft", "energy_above_hull_meV_per_atom": 53, "magnetic_order": "none"}, "notes_on_the_results": {"notes": ["Without the coupling, neither edge is a threefold level that lies clear of the other bands, so no split-off energy is given."]}, "run_times": {"this_property": ["r²SCAN single point, 2 runs (14 atoms): 6 s (18 k-points) and 17 s (100 k-points) on 4 vCPUs.", "r²SCAN single point with band energies, 2 runs (14 atoms, 18 k-points): 17 s (bands at 18 k-points) and 30 s (bands at 29 k-points) on 4 vCPUs.", "r²SCAN+SOC single point with band energies (14 atoms, 18 k-points, with a search for the band edges over many further k-points): 7 s on 16 vCPUs (AMD EPYC).", "Together these used 6.5 vCPU-minutes."]}}